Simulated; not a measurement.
{"formula": "TaO(PO4)", "space_group": "Pnma", "property": "point defect", "of": {"defect": "Ta vacancy"}, "method": {"name": "HSE06 supercell at one k-point, with the atoms held where r²SCAN left them after a search in PBEsol, and corrected for its size", "program": "VASP 6.6.1, with our DFT code for the band gap and the permittivities, and pydefect 0.10.1 for the correction", "known_error": "This sort of defect wasn't checked systematically, but donors' levels deeper than 0.1 eV were 0.3 eV from measured ones on average, and anion vacancies' 0.5 eV."}, "notes": ["Charges from +3 to −5 were calculated, in a supercell of 112 atoms whose images lie 12.7 Å apart. There, at one mean-value k-point, away from Γ, VASP relaxed 80 defect structures with PBEsol, and then, with r²SCAN, the best at each charge that the defect held. A relaxation stops, often at its first step in the second functional, once it is predicted to gain under 4 meV more in the first or 8 meV in the second, and that gain is counted. One that runs out of steps may have up to 50 meV left. The size correction (after Kumagai and Oba) uses a static permittivity taken as 11 to 22 by axis. In our DFT code's perturbation theory with r²SCAN a polar vibration is imaginary, at 27i cm⁻¹, so the crystal has no static permittivity of its own, and that vibration is taken as real and very soft. Of two sites it is on the one that is lowest at a charge of −5, by 0.05 eV in PBEsol. Its other charges were started only there, and on another site its levels may differ.", "The remaining notes are on the crystal's structure and ground state.", "In a wide-gap oxide of Ti, V, Nb, Ta, Mo or W, the gap in r²SCAN is typically 0 to 15% below the measured edge of absorption, by our tests."], "caution": "Some of these results are doubtful; see the notes after them.", "structure": {"cell": {"a": 11.329, "b": 5.366, "c": 6.721}, "sites": [["Ta", "4c", 0.0625, 0.25, 0.1684], ["P", "4c", 0.346, 0.25, 0.9724], ["O", "4a", 0, 0, 0], ["O", "4c", 0.215, 0.25, 0.0295], ["O", "4c", 0.4186, 0.25, 0.1647], ["O", "8d", 0.1278, 0.5155, 0.3533]], "relaxed_in": "r²SCAN", "starting_structure": "a calculated one from the Materials Project"}, "values": {"stable_charges": null, "transition_levels": null}, "ground_state": {"method": "r²SCAN", "program": "our DFT code", "energy_above_hull_meV_per_atom": 0, "magnetic_order": "none"}, "notes_on_the_results": {"notes": ["By its imaginary polar vibration the perfect crystal would distort at 0 K, and these numbers are for the undistorted form.", "VASP then ran HSE06 on nine of the defect's structures and on the perfect cell, with the atoms held. Those are the states that were stable in r²SCAN or might become so, and the hybrid hasn't tested any other charge. The valence-band top is the perfect cell's highest level, moved by r²SCAN's step from its k-point to the true top, and the gap of 4.6 eV is HSE06's by our DFT code. These values leave out spin–orbit coupling, which narrows the ground state's gap by 0.06 eV.", "Its levels in HSE06 aren't settled, since not every run finished soundly.", "Counting from the valence-band top, the study from r²SCAN's energies, in the same gap, has (+3/+2) at 0.75 eV; (+2/0) at 1.32 eV; (0/−1) at 1.78 eV; (−1/−3) at 2.53 eV; (−3/−5) at 2.95 eV.", "These further numbers aren't settled. By HSE06's own states, at +3, +1, 0, −1, −2, −3, −4 and −5, (+3/0) lies 1.22 eV above the valence-band top, (0/−1) lies 1.55 eV above the valence-band top, (−1/−3) lies 1.91 eV below the conduction-band bottom and (−3/−5) lies 1.63 eV below the conduction-band bottom.", "The remaining notes are on the crystal's structure and ground state.", "The crystal's relaxation began in space group P2_1/m with 28 atoms in the primitive cell, and ended within 0.03 Å of the higher symmetry of space group Pnma."]}, "run_times": {"this_property": ["Our DFT code, r²SCAN single point (28 atoms, 24 k-points): 14 s on 4 vCPUs (AMD EPYC).", "Our DFT code, r²SCAN single point (28 atoms, 96 k-points): 12 s on 16 vCPUs (AMD EPYC).", "Our DFT code, HSE06 single point with band energies (28 atoms, 18 k-points, bands at 3 k-points): 1.9 min on 16 vCPUs (AMD EPYC).", "Our DFT code, r²SCAN single point with band energies (28 atoms, 64 k-points, bands at 4 k-points): 12 s on 16 vCPUs (AMD EPYC).", "Our DFT code, r²SCAN DFPT Γ-point phonons, permittivity and Born charges with their ground state (28 atoms, 24 k-points, 192-point k-mesh for the field's response in a reduced basis): 13 min on 16 vCPUs (AMD EPYC).", "pydefect, finite-size charge corrections, 107 runs: 2 to 6 s each on 4 vCPUs, summing to 4.2 min.", "Its runs, timed or not, include those on the perfect crystal, and the semilocal search for the defect's structures."]}}